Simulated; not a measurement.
{"film": "Mo", "face": "Mo(321)", "precursor": "MoH2Cp2", "co_reactants": ["H2"], "abbreviations": {"CpH": "cyclopentadiene, C5H6", "Cp": "cyclopentadienyl, C5H5"}, "about": "A calculated cycle of thermal atomic layer deposition (ALD), in growth on one face of the film itself, so it says nothing of nucleation on another material. Its values are calculated, and use a measurement only where they say so. The precursor and the process may never have been tried, and volatility wasn't calculated. * marks an adsorbed species, (g) a gas and (s) a solid. Formulas show which atoms are joined, and no multiple bonds.", "caveat": "In rev-vdW-DF2's tests of this slab with Cl, CO and an adatom, a finer k-mesh than the energies' moved an energy of adsorption by up to 0.02 eV (0.9%), a wider cell (where the site was the same) by 0.010 eV (0.5%), and more held layers by 0.007 eV (0.4%), where the percentages are of those energies' mean size.", "series": ["Thermal ALD on Mo(321) with H2, in which the metal's precursor changes", "Thermal ALD on Mo(321) from MoH2Cp2, in which the co-reactant changes", "Thermal ALD from MoH2Cp2 and H2, in which the film or its face changes"], "conditions": "MoH2Cp2 at 10 Pa for 2 s, then H2 at 100 Pa for 10 s, each followed by 5 s in vacuum.", "method": {"slab": "The slab was cut from the crystal at rev-vdW-DF2's lattice (a = 3.149 Å), and is 8.2 Å thick, with its lowest 45% of atoms held. It has narrow (110) terraces, between close-packed steps.", "dft": "Plane-wave PAW DFT in our DFT code. Each adsorbed fragment and each step was calculated alone on a slab about 11 to 14 Å wide. Learned potentials proposed poses and paths, and rev-vdW-DF2 gave the structures and the adsorbates' harmonic vibrations. r²SCAN+rVV10, optB88-vdW and RPBE are single points on those. optB88-vdW is close kin to rev-vdW-DF2, so their agreement shows little. RPBE has no dispersion, and can leave a molecule unbound on those structures, which acts as a false barrier to its landing, so its kinetics means little for bulky precursors.", "network": "The steps were listed by rule: the loss of each ligand, the scissions of small fragments, chosen transfers of H and of ligands, and the ways to volatile products. A step outside that list may be faster. A metal complex or silane that any of our cycles doses is taken only in the pose in which it lands, even where a step makes it on the face. Some have a form that is lower by 0.2 to about 2 eV, so such a step can be far too slow. A larger ligand breaks down only by the one or two routes that a rough search with the learned potential PET-MAD found easiest, and takes H in one order. That choice matters: for one Ru precursor, adding other cycles' carbon fragments cut the growth 7 to 600 times, and the precursor's own deposition thousands of times.", "rates": "Harmonic transition-state theory, on the adsorbates' own modes less a saddle's lowest, with those under 50 cm⁻¹ raised to that, and ideal gases with their full entropy. There's no tunnelling, and equivalent paths count once. Diffusion and a molecule's landing in its adsorbed state are assumed to have no barrier. An atom joins or leaves a solid, with no barrier, as a bare adatom. On a flat face a lone one usually lies well above the solid, so the last ligand may leave more easily at a real step or island. A metal atom can also do so with one of the face's O, as at a kink, and in a further run with one halogen. Either can give etching, which may or may not be real. Where DFT's layers of a compound film's own elements, or of Al or Zn, gather into islands, atoms also pass straight between those and the solids, which can speed etching as well as growth, though a step's values are a lone adatom's. Other atoms first have to leave theirs.", "simulation": "Our own mean-field rate equations, with 15 sites a nm² and nothing fitted to measurements, ran from the clean face for up to 100 cycles. Residues can go on building up for thousands, so even a growth that isn't marked as still changing may later fall, or stop. By-products never return, one with a metal, Si or B but no C or H leaves no faster than its vapour pressure in that functional allows (where it isn't also a reactant, and the calculated solids and 100 Pa of O2 can make it up; RPBE's is often many powers of ten above the others', and can give false etching), and the face keeps its structure. In a cycle, residues stay on top and block the face, and a solid that their chemical potentials favour is only noted. The precursor was also run by itself, on the steps that all its cycles on this face share, and once more with its metal's carbides, nitrides, oxides and phosphides free to grow and one atomic layer of the film within reach. Any carbon of its own can also become graphite, with no barrier, in a third such run, and in no other. In those three its own O, and its N except on a nitride, are crowded as its other fragments are. No other solid has a surface of its own, so the model can miss the growth of an oxide that ends a real window. The cycles ended sooner only where they repeated exactly, or were very slow to integrate. Any others are marked as still changing if their deposit varied by over 5% plus 0.005 atoms a nm² in the last 30, unless they swing. A swing's mean can depend on the time steps. Bare foreign adatoms that are under 1e-20 a site name no solid, unless the face also holds islands of them, or bare carbon chains.", "crowding": "A fragment's binding weakens as in DFT's layers of it, or of one with the same two or more atoms other than H, and steeply beyond the densest, which a small cell can make too sharp for a large ligand. Any other, and NH3, is raised by the layer's spreading pressure times its van der Waals footprint, and if it's volatile by at most its binding. Any attraction in DFT's layers is left out, unless single atoms gather into islands. A gas with a calculated vapour pressure counts as volatile above 1e-4 Pa, a sharp switch that can itself start or stop the growth. Only this cycle's own layers lend their curves, so another cycle on this face may crowd the same fragment differently. A molecule that may lie on top of the layer takes almost no room, so one that evaporates slowly can pile up past a layer. A metal complex's saddle is raised as its reactants are, and any other by the mean of its two sides. There are no hydrogen bonds between unlike species, so NH3 and H2O are hindered too much. In 5678 of our rev-vdW-DF2 calculations of a fragment or a saddle in a layer of another, made after this rule was chosen, the mean rise was 0.52 eV, and 0.80 eV by this rule, whose mean error was 0.50 eV (77% of the rises' mean size). 40% of those layers were of O, CO, Cl or F, and 75% on pure metals. A full layer can jam, since a step's products need their whole size in it, which can give a false lack of growth. Growth can be very sensitive to those sizes: making one residue 7% smaller cut one cycle's a hundredfold, and giving fragments that differ only in H their own sizes, in place of one, moved some onsets by over 200 K, in several functionals alike. The model also assumes that H crowds only H, that bare metal atoms crowd only each other, that a co-reactant's own O, N, halogen, Si, B, Al or Zn species crowd only each other (but for O beside a halide or oxide precursor), and that all the rest crowd each other. In DFT's layers those groups do crowd each other. The assumption stands in for a real layer's defects and for reactions on top of it, so the groups' amounts can add up to more than a real face holds. One further run has a single group. Where a layer was calculated in two cells, and its lone fragment binds more strongly in the wider one than in the narrower, that gain is left out, as is any smaller repulsion."}, "checks_against_measurements": ["This model missed our pass mark against published processes (70% of each outcome right, and temperatures within 50 K, better than guessing their median and 75% in order). So did an earlier version, whose cases guided its changes. It ran at its own doses, on flat faces, and is fitted to no case, but wasn't built blind to any. Growth counted, self-limited or not, at any temperature that the paper tried, unless one foreign solid stayed favoured. The figures are rev-vdW-DF2's. Its new cases are too few for a pass. Of 6 processes that grew the metal, it grew it in 3, but all of those are just old cases with one more dose. In 6 that grew an oxide or a nitride, it grew no metal, but nothing else either. For 7 precursors, its temperatures of decomposition were a mean 219 K from the published ones (42% of the absolute temperature; +162 K with its sign), or 120 K (23%; +40 K) if their carbon can become graphite, against 85 K for guessing their median. Many of the published ones are only upper bounds, and one is disputed. On the old cases, which are no test of the changes, it grew the metal in 19 of the 24 that did (RPBE in 4, and rev-vdW-DF2 in 2 if every adsorbate crowds every other), and wrongly in 3 of the 11 that didn't. It was off by 78 K (16%; +58 K) in 18 lowest reported temperatures of growth, against 47 K for guessing, and by 267 K (50%; +255 K) in 8 of decomposition, or 126 K (24%; +37 K) with graphite, against 86 K. Temperatures outside 50 to 650 °C count as those ends, and without graphite 9 of the 15 precursors didn't decompose below 650 °C. Most of the processes that grew the metal burn the ligands of Ru, Rh or Ir, and none confirms the model's growth from a chloride, or of a silicide or an aluminide.", "Against the tabulated enthalpies of 26 whole reactions of 12 precursors (halides, carbonyls and RuO₄), for each molecule of precursor, the mean absolute error was 1.57 eV (47% of the mean size) in rev-vdW-DF2, 1.59 (47%) in r²SCAN+rVV10, 1.94 (57%) in optB88-vdW and 1.76 (52%) in RPBE. Every one was too far uphill in every method, so the methods' spread doesn't show this error. VASP repeated three of them in all but RPBE, and was a further 0.05 to 0.36 eV uphill (2% to 13% of the error). In rev-vdW-DF2, 93 differences between them of over 0.3 eV (5.1 on average) were 15% off, and 95% had the right sign. So rev-vdW-DF2 missed our pass mark (0.5 eV and 15%). For 3 that burn two precursors' ligands, the mean absolute error was 5.53 eV (8.9% of the mean size) in rev-vdW-DF2, 4.46 (7.1%) in r²SCAN+rVV10, 5.67 (9.1%) in optB88-vdW and 4.88 (7.8%) in RPBE. So rev-vdW-DF2 missed our pass mark (the same).", "Against 15 barriers of small molecules on Ru, Rh, Ir and NiAl, derived from measurements (three are those of functionals that match molecular beams, one of them RPBE), the mean absolute error was 0.41 eV (46% of the mean size) in rev-vdW-DF2, 0.50 (55%) in r²SCAN+rVV10, 0.35 (39%) in optB88-vdW and 0.16 (18%) in RPBE. On average rev-vdW-DF2 put the 7 from the gas 0.56 eV (77%) too low, the 5 splittings on the surface 0.29 eV (31%) too low and the 3 recombinations 0.28 eV (22%) too high. In rev-vdW-DF2, 29 differences between them of over 0.2 eV (0.87 on average) were 58% off, and 86% had the right sign. So rev-vdW-DF2 missed our pass mark (0.2 eV and 25%, with differences under 50% off and 85% right in sign). RPBE met it. Trends between faces are barely tested. No measured case had a halogen, a precursor or a large ligand, or was on Mo or a silicide.", "Against 9 binding energies of H, O and small molecules on Ru, Rh and Ir, derived from measurements, the mean absolute error was 0.33 eV (29% of the mean size) in rev-vdW-DF2, 0.49 (43%) in r²SCAN+rVV10, 0.33 (29%) in optB88-vdW and 0.29 (25%) in RPBE. In rev-vdW-DF2, all of them were too strong. RPBE's error is mostly that of NH₃ and two alkanes, which it binds too weakly or not at all. In rev-vdW-DF2, 7 differences between them of over 0.2 eV (0.61 on average) were 25% off, and 100% had the right sign. So rev-vdW-DF2 missed our pass mark (0.2 eV and 25%, with differences under 50% off and 85% right in sign). Trends between faces are barely tested. No measured case had a halogen, a precursor or a large ligand, or was on Mo or a compound."], "this_network": {"fragments": 44, "steps": {"with a saddle": 61, "with no saddle on their lowest proposed path": 1, "with an estimated top": 3, "left out for want of a value": 1}, "layers": 8, "left_out": ["MoH2Cp2* + H* → MoHCp2* + H2*"]}, "how_steps_are_given": "Each functional's list is the reaction energy and the barrier (electronic, in eV), and log10 of the rate constant per second at 200, 300 and 400 °C. All are for the bare face, and count from reactants that lie apart, so crowding changes them. A rate is the constant times each reactant's coverage, and a landing's is for one site at its dose's pressure. The bonds and the prefactor are rev-vdW-DF2's, and the prefactor goes with the electronic barrier at 300 °C. The lists of fastest steps rank only scissions, chosen transfers and desorption, and not additions or most other reverse steps, which may be faster.", "cycle": {"simulation": "rev-vdW-DF2's at 500 °C", "outcome": "self-limited growth, with solid C favoured", "its last cycle's balance for each Mo atom, to two figures, without traces but with side reactions, which an endless supply of gas can make huge": "MoH2Cp2(g) → Mo(s) + 4.9 C2H2(g) + 0.85 H2(g) + 0.057 CH4(g)", "doubt": "For its gases to leave at 500 °C, the model's crowding has to weaken their binding: C2H2's by at least 1.1 eV. On a real face they may stay, or react in another way.", "route": "One closed route along that cycle's net flows, for one unit of Mo. Others run beside it, so its net reaction needn't be the balance. On balance this route takes up no H2.", "net": {"reaction": "MoH2Cp2(g) → Mo(s) + 5 C2H2(g) + H2(g)", "electronic energy, and free energy at 200, 300 and 400 °C with each gas at 1 bar, in eV": {"rev-vdW-DF2": [10.73, 6.29, 5.46, 4.63], "r²SCAN+rVV10": [11.37, 6.93, 6.11, 5.27], "optB88-vdW": [10.37, 5.93, 5.1, 4.27], "RPBE": [9.56, 5.12, 4.29, 3.46]}, "agreement": "The functionals agree on the sign at 300 °C, where they differ by up to 1.82 eV, or 35% of its mean size.", "by_other_methods": {"about": "Enthalpy at 298 K, partly from measurement. The gases and the solid's free atoms are in each method, in Gaussians, with rev-vdW-DF2's vibrations. The atoms condense by their elements' measured enthalpies of sublimation (CRC Handbook, 2000), and a compound forms from its elements in rev-vdW-DF2. It has no spin–orbit coupling, whose lowering of a heavy atom would put deposition further downhill. No rate or simulation uses it. Against the tabulated enthalpies of 12 reductions of gaseous halides and oxides by H₂, the mean absolute error was 0.46 eV (20% of the mean size) in ωB97M-V, 0.55 (23%) in ωB97M(2) and 0.35 (15%) in CCSD(T). So ωB97M-V missed our pass mark (0.5 eV and 15%). On the 26 reactions by which the slabs' methods were checked, the mean absolute error was 0.72 eV (21% of the mean size) in ωB97M-V, 0.85 (25%) in ωB97M(2) and 0.32 (9.4%) in CCSD(T). On the 3 that burn ligands, the mean absolute error was 1.68 eV (2.7% of the mean size) in ωB97M-V, 1.68 (2.7%) in ωB97M(2) and 0.32 (2.1%) in CCSD(T) (on the 1 that gave a value). No scored case had Rh or Ir.", "enthalpy_at_25_°C_eV": {"CCSD(T)": 9.06, "ωB97M-V": 9.13, "ωB97M(2)": 9.62}}}, "doses": [{"dose": "MoH2Cp2", "sum": "MoH2Cp2(g) → Mo(s) + 6 H2(g) + 5 C2*", "steps": [{"step": "MoH2Cp2(g) → MoH2Cp2*", "rev-vdW-DF2": [-4.55, 0.0, 3.7, 3.7, 3.7], "r²SCAN+rVV10": [-5.07, 0.0, 3.7, 3.7, 3.7], "optB88-vdW": [-4.32, 0.0, 3.7, 3.7, 3.7], "RPBE": [-2.2, 0.0, 3.7, 3.7, 3.7]}, {"step": "MoH2Cp2* → MoH2(Cp)* + (Cp)*", "rev-vdW-DF2": [-1.69, 0.01, 12.4, 12.5, 12.5], "r²SCAN+rVV10": [-1.85, 0.0, 12.5, 12.6, 12.6], "optB88-vdW": [-1.55, 0.0, 12.8, 12.8, 12.7], "RPBE": [-1.5, 0.0, 13.0, 13.0, 12.9], "bonds_at_the_saddle": "Mo–C 2.85 Å", "log10_prefactor": 12.6}, {"step": "MoH2(Cp)* → MoH(Cp)* + H*", "rev-vdW-DF2": [-0.13, 0.26, 10.7, 11.1, 11.5], "r²SCAN+rVV10": [-0.17, 0.28, 10.4, 10.9, 11.3], "optB88-vdW": [-0.17, 0.26, 10.6, 11.1, 11.4], "RPBE": [-0.21, 0.26, 10.6, 11.1, 11.4], "bonds_at_the_saddle": "Mo–H 3.14 Å", "log10_prefactor": 13.4}, {"step": "MoH(Cp)* → Mo(Cp)* + H*", "rev-vdW-DF2": [-0.07, 0.18, 12.0, 12.2, 12.4], "r²SCAN+rVV10": [-0.07, 0.18, 11.9, 12.2, 12.4], "optB88-vdW": [-0.09, 0.18, 12.0, 12.2, 12.4], "RPBE": [-0.11, 0.16, 12.2, 12.4, 12.6], "bonds_at_the_saddle": "Mo–H 2.37 Å", "log10_prefactor": 13.8}, {"step": "Mo(Cp)* → Mo(cyclo[CCHCHCHCH])* + H*", "rev-vdW-DF2": [-0.52, 0.48, 9.5, 10.2, 10.7], "r²SCAN+rVV10": [-0.58, 0.54, 8.8, 9.7, 10.2], "optB88-vdW": [-0.55, 0.51, 9.2, 9.9, 10.5], "RPBE": [-0.54, 0.54, 8.9, 9.7, 10.3], "bonds_at_the_saddle": "C–H 1.61 Å", "log10_prefactor": 14.4}, {"step": "Mo(cyclo[CCHCHCHCH])* → Mo* + cyclo[CCHCHCHCH]*", "rev-vdW-DF2": [0.09, 0.52, 6.5, 7.6, 8.4], "r²SCAN+rVV10": [0.08, 0.54, 6.3, 7.5, 8.3], "optB88-vdW": [-0.08, 0.36, 8.2, 9.0, 9.6], "RPBE": [-0.39, 0.11, 10.9, 11.3, 11.5], "bonds_at_the_saddle": "Mo–C 2.69 Å", "log10_prefactor": 12.2}, {"step": "(Cp)* → cyclo[CCHCHCHCH]* + H*", "rev-vdW-DF2": [-0.28, 0.66, 6.9, 8.0, 8.7], "r²SCAN+rVV10": [-0.35, 0.7, 6.6, 7.7, 8.4], "optB88-vdW": [-0.29, 0.69, 6.7, 7.7, 8.5], "RPBE": [-0.28, 0.68, 6.7, 7.8, 8.6], "bonds_at_the_saddle": "C–H 1.63 Å", "log10_prefactor": 13.8}, {"step": "cyclo[CCHCHCHCH]* → CHCHCHCHC*", "times": "2", "rev-vdW-DF2": [-0.5, 1.06, 3.4, 5.1, 6.3], "r²SCAN+rVV10": [-0.57, 1.11, 2.9, 4.7, 6.0], "optB88-vdW": [-0.32, 1.24, 1.4, 3.5, 4.9], "RPBE": [0.07, 1.59, -2.3, 0.4, 2.3], "bonds_at_the_saddle": "C–C 1.92 Å", "log10_prefactor": 14.4}, {"step": "CHCHCHCHC* → CHCHC* + C2H2*", "times": "2", "rev-vdW-DF2": [-0.55, 0.79, 5.2, 6.6, 7.6], "r²SCAN+rVV10": [-0.65, 0.81, 5.0, 6.4, 7.4], "optB88-vdW": [-0.61, 0.78, 5.3, 6.7, 7.6], "RPBE": [-0.88, 0.73, 5.9, 7.2, 8.1], "bonds_at_the_saddle": "C–C 1.94 Å", "log10_prefactor": 13.6}, {"step": "CHCHC* → CHC* + CH*", "times": "2", "rev-vdW-DF2": [-0.34, 0.89, 4.5, 6.1, 7.2], "r²SCAN+rVV10": [-0.42, 0.95, 3.9, 5.5, 6.7], "optB88-vdW": [-0.24, 1.05, 2.9, 4.7, 6.0], "RPBE": [-0.14, 1.14, 2.0, 3.9, 5.4], "bonds_at_the_saddle": "C–C 1.87 Å", "log10_prefactor": 13.9}, {"step": "C2H2* → CHC* + H*", "times": "2", "rev-vdW-DF2": [-0.31, 0.71, 7.3, 8.4, 9.2], "r²SCAN+rVV10": [-0.37, 0.75, 6.9, 8.1, 8.9], "optB88-vdW": [-0.28, 0.79, 6.4, 7.7, 8.6], "RPBE": [-0.19, 0.89, 5.4, 6.8, 7.9], "bonds_at_the_saddle": "C–H 1.55 Å", "log10_prefactor": 14.6}, {"step": "CHC* → C2* + H*", "times": "4", "rev-vdW-DF2": [-0.21, 0.73, 6.6, 7.7, 8.6], "r²SCAN+rVV10": [-0.31, 0.73, 6.5, 7.7, 8.5], "optB88-vdW": [-0.24, 0.76, 6.2, 7.4, 8.3], "RPBE": [-0.24, 0.77, 6.1, 7.3, 8.2], "bonds_at_the_saddle": "C–H 1.43 Å", "log10_prefactor": 14.1}, {"step": "CH* → C* + H*", "times": "2", "rev-vdW-DF2": [-0.18, 0.76, 6.0, 7.2, 8.1], "r²SCAN+rVV10": [-0.26, 0.78, 5.8, 7.1, 8.0], "optB88-vdW": [-0.19, 0.8, 5.6, 6.9, 7.9], "RPBE": [-0.2, 0.76, 6.0, 7.2, 8.1], "bonds_at_the_saddle": "C–H 1.55 Å", "log10_prefactor": 13.9}, {"step": "2 C* → C2*", "rev-vdW-DF2": [-0.3, 1.32, -0.6, 1.9, 3.6], "r²SCAN+rVV10": [-0.34, 1.4, -1.5, 1.1, 3.0], "optB88-vdW": [-0.32, 1.34, -0.8, 1.7, 3.5], "RPBE": [-0.36, 1.28, -0.1, 2.2, 3.9], "bonds_at_the_saddle": "C–C 1.97 Å", "log10_prefactor": 13.5}, {"step": "2 H* → H2*", "times": "6", "rev-vdW-DF2": [1.09, 1.13, 1.6, 3.8, 5.3], "r²SCAN+rVV10": [1.22, 1.23, 0.1, 2.6, 4.3], "optB88-vdW": [1.1, 1.15, 1.4, 3.6, 5.1], "RPBE": [1.1, 1.13, 1.5, 3.7, 5.2], "bonds_at_the_saddle": "H–H 1.11 Å", "log10_prefactor": 13.7}, {"step": "H2* → H2(g)", "times": "6", "rev-vdW-DF2": [0.44, 0.44, 10.3, 11.0, 11.5], "r²SCAN+rVV10": [0.57, 0.57, 8.9, 9.9, 10.5], "optB88-vdW": [0.41, 0.41, 10.6, 11.3, 11.8], "RPBE": [0.27, 0.27, 12.1, 12.5, 12.8], "log10_prefactor": 14.9}, {"step": "Mo* → Mo(s)", "reaction_energy_eV": {"rev-vdW-DF2": -0.52, "r²SCAN+rVV10": -0.58, "optB88-vdW": -0.5, "RPBE": -0.5}}]}, {"dose": "H2", "sum": "5 H2(g) + 5 C2* → 5 C2H2(g)", "steps": [{"step": "H2(g) → H2*", "times": "5", "rev-vdW-DF2": [-0.44, 0.0, 5.8, 5.7, 5.7], "r²SCAN+rVV10": [-0.57, 0.0, 5.8, 5.7, 5.7], "optB88-vdW": [-0.41, 0.0, 5.8, 5.7, 5.7], "RPBE": [-0.27, 0.0, 5.8, 5.7, 5.7]}, {"step": "H2* → 2 H*", "times": "5", "rev-vdW-DF2": [-1.09, 0.04, 13.0, 13.1, 13.1], "r²SCAN+rVV10": [-1.22, 0.01, 13.0, 13.1, 13.1], "optB88-vdW": [-1.1, 0.05, 13.0, 13.1, 13.1], "RPBE": [-1.1, 0.03, 13.0, 13.1, 13.1], "bonds_at_the_saddle": "H–H 1.11 Å", "log10_prefactor": 13.4}, {"step": "C2* + H* → CHC*", "times": "5", "rev-vdW-DF2": [0.21, 0.93, 3.1, 4.8, 6.0], "r²SCAN+rVV10": [0.31, 1.04, 2.0, 3.9, 5.2], "optB88-vdW": [0.24, 1.0, 2.4, 4.3, 5.6], "RPBE": [0.24, 1.01, 2.3, 4.1, 5.5], "bonds_at_the_saddle": "C–H 1.43 Å", "log10_prefactor": 13.0}, {"step": "CHC* + H* → C2H2*", "times": "5", "rev-vdW-DF2": [0.31, 1.02, 2.6, 4.5, 5.8], "r²SCAN+rVV10": [0.37, 1.12, 1.6, 3.6, 5.1], "optB88-vdW": [0.28, 1.07, 2.1, 4.0, 5.4], "RPBE": [0.19, 1.08, 2.0, 4.0, 5.4], "bonds_at_the_saddle": "C–H 1.55 Å", "log10_prefactor": 13.4}, {"step": "C2H2* → C2H2(g)", "times": "5", "rev-vdW-DF2": [3.84, 3.84, -23.5, -16.4, -11.5], "r²SCAN+rVV10": [4.17, 4.17, -27.1, -19.4, -14.0], "optB88-vdW": [3.67, 3.67, -21.8, -15.0, -10.3], "RPBE": [3.15, 3.15, -16.2, -10.4, -6.4], "log10_prefactor": 17.3}]}]}, "competing_reactions": {"fastest_steps_of_each_reactant_and_ligand": {"MoH2Cp2*": [{"step": "MoH2Cp2* → MoHCp2* + H*", "rev-vdW-DF2": [-1.11, 0.08, 12.9, 12.9, 12.9], "r²SCAN+rVV10": [-1.23, 0.06, 13.0, 13.0, 13.0], "optB88-vdW": [-1.01, 0.16, 11.9, 12.1, 12.2], "RPBE": [-0.83, 0.1, 12.6, 12.6, 12.7], "bonds_at_the_saddle": "Mo–H 2.17 Å", "log10_prefactor": 13.5}, {"step": "MoH2Cp2* → MoH2(Cp)* + (Cp)*", "values": "as above"}, {"step": "MoH2Cp2* → MoH2(cyclo[CCHCHCHCH])(Cp)* + H*", "rev-vdW-DF2": [-1.48, 0.39, 9.5, 9.9, 10.2], "r²SCAN+rVV10": [-1.65, 0.44, 9.0, 9.5, 9.8], "optB88-vdW": [-1.28, 0.57, 7.5, 8.3, 8.8], "RPBE": [-0.88, 0.81, 5.0, 6.2, 7.0], "bonds_at_the_saddle": "C–H 1.58 Å", "log10_prefactor": 13.3}, {"step": "MoH2Cp2* → MoH2Cp2(g)", "rev-vdW-DF2": [4.55, 4.55, -32.3, -23.6, -17.6], "r²SCAN+rVV10": [5.07, 5.07, -37.7, -28.1, -21.4], "optB88-vdW": [4.32, 4.32, -29.7, -21.5, -15.8], "RPBE": [2.2, 2.2, -7.2, -2.9, 0.0], "log10_prefactor": 16.4}], "H2*": [{"step": "H2* → 2 H*", "values": "as above"}, {"step": "H2* → H2(g)", "values": "as above"}], "(Cp)*": [{"step": "(Cp)* → cyclo[CCHCHCHCH]* + H*", "values": "as above"}]}, "the_precursor_alone": {"about": "One dose and purge of the precursor on the clean face at 400 °C, in rev-vdW-DF2's simulation.", "gases_given_off_less_taken_up_per_nm2": {"H2(g)": 7.7, "MoH2Cp2(g)": -1.3}, "left_on_each_nm2": {"C2*": 5.4, "C*": 2.0}, "one_of_its_routes": "MoH2Cp2(g) → Mo(s) + 6 H2(g) + 4 C2* + 2 C*", "steps": [{"step": "MoH2Cp2(g) → MoH2Cp2*", "values": "as above"}, {"step": "MoH2Cp2* → MoHCp2* + H*", "values": "as above"}, {"step": "MoHCp2* → MoCp2* + H*", "rev-vdW-DF2": [-0.3, 0.05, 12.5, 12.5, 12.6], "r²SCAN+rVV10": [-0.4, 0.05, 12.5, 12.5, 12.6], "optB88-vdW": [-0.3, 0.04, 12.6, 12.6, 12.6], "RPBE": [-0.33, 0.03, 12.6, 12.6, 12.7], "bonds_at_the_saddle": "Mo–H 2.43 Å", "log10_prefactor": 12.9}, {"step": "MoCp2* → Mo(Cp)* + (Cp)*", "rev-vdW-DF2": [-0.48, 0.27, 10.6, 11.0, 11.3], "r²SCAN+rVV10": [-0.46, 0.29, 10.4, 10.8, 11.2], "optB88-vdW": [-0.51, 0.29, 10.3, 10.8, 11.1], "RPBE": [-0.66, 0.31, 10.2, 10.7, 11.0], "bonds_at_the_saddle": "Mo–C 3.16 Å", "log10_prefactor": 13.4}, {"step": "Mo(Cp)* → Mo(cyclo[CCHCHCHCH])* + H*", "values": "as above"}, {"step": "Mo(cyclo[CCHCHCHCH])* → Mo* + cyclo[CCHCHCHCH]*", "values": "as above"}, {"step": "(Cp)* → cyclo[CCHCHCHCH]* + H*", "values": "as above"}, {"step": "cyclo[CCHCHCHCH]* → CHCHCHCHC*", "times": "2", "values": "as above"}, {"step": "CHCHCHCHC* → CHCHC* + C2H2*", "times": "2", "values": "as above"}, {"step": "CHCHC* → CHC* + CH*", "times": "2", "values": "as above"}, {"step": "C2H2* → CHC* + H*", "times": "2", "values": "as above"}, {"step": "CHC* → C2* + H*", "times": "4", "values": "as above"}, {"step": "CH* → C* + H*", "times": "2", "values": "as above"}, {"step": "2 H* → H2*", "times": "6", "values": "as above"}, {"step": "H2* → H2(g)", "times": "6", "values": "as above"}, {"step": "Mo* → Mo(s)", "values": "as above"}]}, "by_thermodynamics": {"about": "Each reactant's most favourable overall reaction by itself or with the film, whatever its rate, among the calculated solids and this network's gases, by rev-vdW-DF2's free energy at 300 °C.", "MoH2Cp2": {"reaction": "19 Mo(s) + MoH2Cp2(g) → 10 Mo2C(s) + 6 H2(g)", "electronic energy, and free energy at 200, 300 and 400 °C with each gas at 1 bar, in eV": {"rev-vdW-DF2": [-7.08, -11.15, -11.71, -12.3], "r²SCAN+rVV10": [-6.01, -10.07, -10.64, -11.23], "optB88-vdW": [-6.64, -10.7, -11.27, -11.86], "RPBE": [-4.25, -8.32, -8.88, -9.47]}, "agreement": "The functionals agree on the sign at 300 °C, where they differ by up to 2.83 eV, or 27% of its mean size."}, "H2": "none"}, "decomposition_in_the_gas": {"method": "Single points in Gaussian bases in our DFT code, on PBE0-D3(BJ) structures, for the single steps that a search with the learned potential OrbMol-v2 found likeliest. Saddles have transition-state theory's rates, and bonds that break without one a ceiling, from rejoining at every collision. The rates are for 10 Pa of the vapour in 100 Pa of N2, and are forward ones alone, so less is lost where the products rejoin. Surfaces, chains and routes of several steps aren't counted, and can be far faster. Against 5 measured rates of silanes' and aluminium alkyls' eliminations at high pressure, the rates were off by a mean factor of 18.1 in ωB97M-V, 19.8 in PBE0-D3(BJ) and 86.0 in r²SCAN-D4. As free-energy barriers, in ωB97M-V, 8 differences between them of over 0.2 eV (0.68 on average) were 29% off, and 100% had the right sign. So ωB97M-V missed our pass mark (tenfold, with differences under 50% off and 85% right in sign). No transition metal's rate was checked, nor the slowing at low pressure. These rates aren't in the simulation.", "MoH2Cp2": {"fastest_at_400_°C": "MoH2Cp2 → MoCp2 + H2", "doubts": ["Some of these results are doubtful; see the notes after them."], "log10 of a ceiling on the calculated channels' forward rate per second at 200, 300 and 400 °C": {"ωB97M-V": [-1.3, 1.6, 3.7], "PBE0-D3(BJ)": [-1.9, 1.2, 3.3], "r²SCAN-D4": [-2.4, 0.8, 3.0], "ωB97M(2)": [-4.0, -0.6, 1.8]}, "notes_on_the_results": {"doubts": ["The fastest channel, MoH2Cp2 → MoCp2 + H2, needs a change of spin, so its real rate may be lower by many powers of ten.", "CCSD(T)'s barrier of MoH2Cp2 → MoCp2 + H2 isn't given, as its restricted orbitals can't hold opposed spins."]}}, "H2": {"fastest_at_400_°C": "H2 → 2 H", "log10 of a ceiling on the calculated channels' forward rate per second at 200, 300 and 400 °C": {"ωB97M-V": [-39.8, -31.6, -25.8], "PBE0-D3(BJ)": [-38.0, -30.1, -24.5], "r²SCAN-D4": [-39.4, -31.3, -25.6], "ωB97M(2)": [-39.8, -31.6, -25.8], "CCSD(T)": [-40.2, -31.9, -26.1]}}}}, "simulated_growth": {"about": "Simulated every 25 °C. Growth is the metal's atoms a nm² in the last cycle, and counts from 0.15. It's unlimited, as in chemical vapour deposition, if it's over 30 or if a dose of the precursor by itself still deposits over a quarter as much after 200 to 1,900 s of it, on the shared steps, which lack any traps or routes that this cycle's add. That deposit may then still be changing, by tenfold or more. What one reactant deposits otherwise is named at about that share, and etching is a net loss of the metal. Such rates assume an endless supply of gas. Self-limited growth needn't be saturated, since the cycle may clear the residues that stop a reactant by itself. A window is where growth is self-limited, the metal's share of the deposit is within 9 at.% of the film's, the precursor doesn't go on depositing with its residues, and no foreign solid is named. One is named only if it's favoured at the end of every dose (in unlimited growth, of the precursor's), among the elements and the incomplete set of compounds, nearly all binary, that were calculated. The face also has to hold over one atom a nm² of each of its foreign elements, even if only in whole ligands, so a solid may be favoured within a window too. Of several, the one that gains most for each of its atoms is named, though another may be more stable. All four functionals put every checked deposition from a halide, a carbonyl or RuO4 too far uphill, by about half of its enthalpy's mean size, so a lack of growth, or etching, may be false even where they agree.", "doubt": "In the model all sites are alike, and each fragment and top has the best place that was found, so on this face every site can act as the step's edge, and the terraces have no paths of their own. As the precursor lands, a ligand already lets go of much of its hold on the metal, so its binding includes that, and its first barriers aren't those of the whole molecule. Whether a search finds such a form is partly chance, and can make similar precursors' binding differ by over 2 eV. The precursor's carbon has no sink in the model's main runs, so any that stays shuts the face, and limits the growth by assumption. A lack of deposition by the precursor alone, or a window's upper end, is therefore no sign that it's stable. In the other limit, if its carbon can also become graphite with no barrier, which may be too easy, the precursor alone first goes on depositing at 150 °C in rev-vdW-DF2. Only bare C atoms and chains become graphite, so any other fragments can jam the face, and delay that by over 100 K. Near or below the simulated amounts of C*, DFT's layers rebuild the face or react, so their saturation is unsure, and a real face may go on reacting.", "rev-vdW-DF2": {"outcomes": {"50 to 250 °C": "no growth of Mo, with solid MoC favoured", "275 to 475 °C": "no growth of Mo, with solid C favoured", "500 to 550 °C": "self-limited growth, with solid C favoured", "575 to 650 °C": "self-limited growth, with solid MoC favoured"}, "°C": [100, 150, 200, 250, 300, 350, 400], "Mo in a cycle": [0, 0, 0, 0, 0, 0, 0.016], "Mo from the precursor alone, with no sink for its carbon": [0, 0, 0, 0, 0, 0, 0], "Mo from the precursor alone, if its residues can form solids, and its carbon graphite, with no barrier": [0, 3.0, 3.3, 12, 180, 140000, 130000], "C left in broken ligands by its first dose": [15, 16, 16, 16, 15, 13, 13], "at_400_°C_where_the_cycles_give_no_growth": {"left_on_each_nm2": {"C2*": 5.3, "C*": 2.1}, "most_limiting_step": "C2H2* → C2H2(g), in the dose and purge of H2. Its barrier on the bare face is 3.84 eV. Made ten times faster both ways, it raises the growth a few cycles later from 0.016 to 0.076, the most of 17 tried that pile up no residue. Over the last 20 of 200 more cycles the mean growth is 0.076 with that haste, and 0.016 without."}}, "r²SCAN+rVV10": {"outcomes": {"50 to 325 °C": "no growth of Mo, with solid MoC favoured", "350 to 475 °C": "no growth of Mo, with solid C favoured", "500 to 575 °C": "self-limited growth, with solid C favoured", "600 to 650 °C": "self-limited growth, with solid MoC favoured"}, "°C": [100, 150, 200, 250, 300, 350, 400], "Mo in a cycle": [0, 0, 0, 0, 0, 0.0052, 0.013], "Mo from the precursor alone, with no sink for its carbon": [0, 0, 0, 0, 0, 0, 0], "Mo from the precursor alone, if its residues can form solids, and its carbon graphite, with no barrier": [0, 0, 3.0, 3.3, 10, 110, 1100], "C left in broken ligands by its first dose": [15, 16, 16, 16, 15, 14, 13], "at_400_°C_where_the_cycles_give_no_growth": {"left_on_each_nm2": {"C2*": 6.3, "C*": 0.74}, "most_limiting_step": "CH3* + H* → CH4*, in the dose and purge of H2. Its barrier on the bare face is 1.53 eV. Made ten times faster both ways, it raises the growth a few cycles later from 0.013 to 0.052, the most of 18 tried that pile up no residue. Over the last 20 of 200 more cycles the mean growth is 0.052 with that haste, and 0.013 without."}}, "optB88-vdW": {"outcomes": {"50 °C": "no growth of Mo, with solid Mo2C favoured", "75 to 175 °C": "no growth of Mo, with solid MoC favoured", "200 to 475 °C": "no growth of Mo, with solid C favoured", "500 to 600 °C": "self-limited growth, with solid C favoured", "625 to 650 °C": "self-limited growth, with solid MoC favoured"}, "°C": [100, 150, 200, 250, 300, 350, 400], "Mo in a cycle": [0, 0, 0, 0, 0, 0, 0.027], "Mo from the precursor alone, with no sink for its carbon": [0.021, 0, 0, 0, 0, 0, 0], "Mo from the precursor alone, if its residues can form solids, and its carbon graphite, with no barrier": [0.0068, 0, 3.0, 3.6, 17, 210, 2000], "C left in broken ligands by its first dose": [10, 16, 16, 16, 16, 16, 15], "at_400_°C_where_the_cycles_give_no_growth": {"left_on_each_nm2": {"C2*": 5.1, "C*": 2.1}, "most_limiting_step": "C2H2* → C2H2(g), in the dose and purge of H2. Its barrier on the bare face is 3.67 eV. Made ten times faster both ways, it raises the growth a few cycles later from 0.027 to 0.1, the most of 17 tried that pile up no residue. Over the last 20 of 200 more cycles the mean growth is 0.1 with that haste, and 0.027 without."}}, "RPBE": {"outcomes": {"50 to 75 °C": "no growth of Mo", "100 to 200 °C": "no growth of Mo, with solid Mo2C favoured", "225 to 375 °C": "no growth of Mo, with solid C favoured", "400 to 650 °C": "no growth of Mo, with solid Mo2C favoured"}, "°C": [100, 150, 200, 250, 300, 350, 400], "Mo in a cycle": [0, 0.0095, 0, 0, 0, 0, 0], "Mo from the precursor alone, with no sink for its carbon": [0, 0, 0, 0, 0, 0, 0], "Mo from the precursor alone, if its residues can form solids, and its carbon graphite, with no barrier": [0, 0, 0.043, 1.0, 6.6, 67, 500], "C left in broken ligands by its first dose": [12, 12, 13, 12, 12, 12, 12], "at_400_°C_where_the_cycles_give_no_growth": {"left_on_each_nm2": {"C*": 4.2, "C2*": 2.9}, "most_limiting_step": "C2H2* → C2H2(g), in the dose and purge of H2. Its barrier on the bare face is 3.15 eV. Made ten times faster both ways, it raises the growth a few cycles later from 0.0044 to 0.015, the most of 18 tried that pile up no residue. Over the last 20 of 200 more cycles the mean growth is 0.015 with that haste, and 0.0044 without."}}, "rev-vdW-DF2, if every adsorbate crowds every other": {"50 to 150 °C": "no growth of Mo, with solid MoC favoured", "175 to 475 °C": "no growth of Mo, with solid C favoured", "500 to 550 °C": "self-limited growth, with solid C favoured", "575 to 650 °C": "self-limited growth, with solid MoC favoured"}}, "one_simulated_cycle": {"about": "Cycle 3 of rev-vdW-DF2's simulation at 500 °C, on each nm². Only the largest amounts are given.", "doses": [{"dose": "MoH2Cp2", "gases_given_off_less_taken_up": {"H2(g)": 1.0, "MoH2Cp2(g)": -0.17}, "left_after_its_purge": {"C2*": 5.3, "C*": 2.3}}, {"dose": "H2", "gases_given_off_less_taken_up": {"H2(g)": -0.9, "C2H2(g)": 0.86, "CH4(g)": 0.0098, "CH3(g)": 0.0066}, "left_after_its_purge": {"C*": 4.0, "C2*": 3.6}}]}, "simulated_window_up_to_400_°C": {"rev-vdW-DF2": "none", "r²SCAN+rVV10": "none", "optB88-vdW": "none", "RPBE": "none", "agreement": "No functional has one.", "rev-vdW-DF2, if every adsorbate crowds every other": "none", "rev-vdW-DF2, if the steps whose tops weren't found have no barrier": "none"}}